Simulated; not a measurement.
{"defect": "interstitial O", "place": "1.2 Å from the electrode's outer plane at interface 1", "stack": "amorphous Al₂O₃ between Pt(111) electrodes", "series": ["Interstitial O, in a stack of amorphous Al₂O₃ between Pt(111) electrodes, by its depth", "Interstitial O at the interface, for amorphous Al₂O₃ between electrodes, by the electrode", "Interstitials at interface 1, in a stack of amorphous Al₂O₃ between Pt(111) electrodes, by the element"], "model": "The clean cell has 220 atoms and an area of 101 Å², with sides of 10.0 and 10.0 Å. It repeats the electrode and the oxide with no vacuum, so it's a shorted capacitor with two interfaces, whose outer planes of metal are 18.4 Å apart. The electrode is 5 atomic planes of fcc Pt(111). It has r²SCAN's lattice. The oxide has its exact formula, with no further oxygen for the electrode. So thin a glass lies partly in layers along the electrodes. In r²SCAN this glass's bands lie about 0.5 eV lower in its middle than near its faces, which a charged defect feels, and which the given edges average out. The learned potential PET-MAD melted the oxide and cooled it over 19 ps to its bulk's density, with springs that kept the electrode whole and the layers from mixing. r²SCAN took the lowest of 3 such stacks, tried 14 local disturbances on it (none of the last round lowered it by over 0.06 eV), and relaxed its atoms and period. It is one model, and a real interface has many structures. A barrier comes from a straight line through the oxide's inner potentials, extended towards the metal, though in a glass they can bend. ", "method": "Plane-wave PAW DFT, with waves that fade out about a cutoff of 510 eV and end at 561, a shifted 2×2×1 k-mesh and 0.2 eV of Gaussian smearing, extrapolated to none. The meta-GGA r²SCAN relaxed all the atoms. The screened hybrid HSE06, the meta-GGA LAK and the GGA PBEsol are single points on its structures. Each functional's last run had a search for lower electronic states, and a free spin unless a note says otherwise. A hybrid gives the oxide the widest gap of these, and is the least suited to the metal. The learned potential PET-MAD tried it in 14 voids of this region, and relaxed 29 more starts around the best. r²SCAN relaxed 5 of the resulting forms. Before r²SCAN's lowest form was chosen, another learned potential relaxed 64 distortions of the best so far, and r²SCAN relaxed 3 of the new forms that it gave. The lattice is the clean stack's. Every formation energy includes r²SCAN's step to a 4×4×1 mesh, which is +0.00 eV. The oxide's band edges are its bulk's in the same functional, lined up by the potential at its inner atoms. A glass's lie in the tails of its bands. The cell is neutral, so any charge on the defect comes from the electrodes, whose Fermi level sets it. Every value is for this cell's 9.9 × 10¹³ defects per cm², with no correction to a lone defect. Inside the oxide that density favours smaller charges, lowers a positive defect's levels and raises a negative one's. No value has vibrations or temperature.", "known_errors": "Against 10 measured barriers for electrons, in stacks with stoichiometric interfaces, HSE06 was 1.34 eV off on average (42% of their size), mostly too low. That failed our check, as it did no better between like cases than predicting no change. Against 8 measured barriers for electrons, in stacks with oxidised interfaces, HSE06 was 0.80 eV off on average (25% of their size), mostly too low. That failed our check, as it did no better between like cases than predicting no change. A defect's shift of the barrier had the measured sign in 9 of 9 cases in HSE06, as a median over sites, though 7 of those medians were under 0.1 eV. No formation energy or size of a shift was checked. Where this model's barriers differ from a real gate's, a defect inside the oxide can take another charge there, and its energy differs by about its charge times that. In r²SCAN, doubling the cell's area (at one k-point) lowered the formation energies of charged defects inside the oxide by 0.07 to 0.21 eV in HfO₂ (four cases, averaging 3.5% of their mean size) and by 0.4 to 0.5 eV in SiO₂ (three, 23%). It moved two in amorphous Al₂O₃ by −0.1 and +0.7 eV, the second of which had rebuilt the small cell's glass, and two at an interface by up to 0.06 eV. A harder search, from other random starts, agreed within 0.02 eV in 22 of 23 sampled cases, and lowered one O vacancy in a glass by 1.4 eV (23%). Both used only PET-MAD. Further starts from another learned potential lowered 5 of 50 cases by over 0.1 eV, by a median of 0.4 eV (19%) and up to 4.8, and the method says whether this case had those. No search annealed, so a lower form can still be missed, above all in a glass.", "notes": ["With a free spin HSE06 makes a false magnet of this electrode (0.50 μB on its average atom), so its values here have no spin.", "With a free spin LAK makes a false magnet of this electrode (0.47 μB on its average atom), so its values here have no spin."], "conventions": "A formation energy exchanges atoms with O₂ molecules. Edges and peaks count from the Fermi level, and the near atoms' places from the defect, with z rising through the oxide from interface 1 to 2. The barrier runs from the Fermi level to the oxide's conduction edge. The bands' shift fades towards a far electrode because the two are shorted. The barrier's shift follows that of the bands back to the nearer interface, and a positive one raises the electrode's effective work function. A peak is one in the density of Kohn–Sham states on the oxide's atoms near the defect, between −5 and +2.8 eV, and isn't a charge transition level. An orbital of both spins that lay wholly on those atoms would count as two states.", "formation_energy_eV": {"HSE06": -0.81, "LAK": -0.92, "r²SCAN": -0.99, "PBEsol": -0.97}, "electron_barrier_of_the_clean_interface_eV": {"HSE06": 3.08, "LAK": 2.68, "r²SCAN": 2.67, "PBEsol": 2.15}, "shift_of_that_barrier_eV": {"HSE06": 0.11, "LAK": 0.09, "r²SCAN": 0.08, "PBEsol": 0.06}, "agreement_of_the_functionals": {"formation_energy": "the same sign in all, with a spread of 0.18 eV, or 20% of its mean size", "shift_of_the_barrier": "the same sign in all, with a spread of 0.05 eV, or 59% of its mean size"}, "relaxed_structure": {"r²SCAN": {"bonds_angstrom": {"O221": {"Al76": 1.88, "Pt61": 2.09, "Pt64": 2.13, "Pt65": 2.33}}, "broken_bonds_angstrom": {"O213–Al217": 2.77}, "largest_move_of_a_host_atom_angstrom": {"within 5 Å": 0.38, "beyond": 0.18}, "near_atoms_angstrom": {"O221": [0.0, 0.0, 0.0], "Al76": [-1.45, -0.65, 1.0], "Pt61": [-1.46, 0.63, -1.35], "Pt64": [0.63, -1.47, -1.41], "Pt65": [1.41, 1.37, -1.24], "O144": [-0.55, -0.54, 2.5], "O129": [-1.5, -2.35, 0.65], "O153": [-0.01, 2.46, 2.11], "Pt75": [-2.07, -2.17, -1.38], "Al152": [-0.52, 1.1, 3.12], "O134": [3.16, -0.68, 0.97], "O92": [1.76, 0.17, 2.96], "O183": [-3.11, -0.2, 1.54], "Pt62": [-0.59, 3.25, -1.32], "Pt68": [3.34, -0.63, -1.11], "Al155": [0.84, -1.5, 3.21], "Pt47": [-0.88, -1.0, -3.67]}}}, "other_minima_without_the_electronic_search": {"r²SCAN": [{"eV_higher": 0.06, "bonded_to": "three Pt"}, {"eV_higher": 0.1, "bonded_to": "one Al and one Pt"}, {"eV_higher": 0.32, "bonded_to": "three Pt"}, {"eV_higher": 0.37, "bonded_to": "three Pt"}]}, "electrons": {"HSE06": {"oxide_edges_nearest_the_defect_in_the_clean_stack_eV": {"valence": -2.36, "conduction": 3.08}, "those_edges_as_the_layer_of_defects_shifts_them_eV": {"valence": -2.29, "conduction": 3.15}, "peaks_that_it_adds_in_that_gap": "none found", "bader_electrons_gained_by_the_electrode": -1.02, "bader_charges": {"O221": -1.1, "Al76": 2.55, "Pt61": 0.01, "Pt64": 0.19, "Pt65": 0.13}, "their_changes_from_the_clean_stack": {"Al76": 0.06, "Pt61": 0.54, "Pt64": 0.23, "Pt65": 0.17}, "shift_of_the_oxide's_bands_eV_by_distance_from_that_interface": {"4 Å": 0.07, "7 Å": 0.07, "9 Å": 0.08, "12 Å": 0.05, "15 Å": 0.02}}, "LAK": {"oxide_edges_nearest_the_defect_in_the_clean_stack_eV": {"valence": -1.8, "conduction": 2.68}, "those_edges_as_the_layer_of_defects_shifts_them_eV": {"valence": -1.74, "conduction": 2.74}, "peaks_that_it_adds_in_that_gap": "none found", "bader_electrons_gained_by_the_electrode": -1.06, "bader_charges": {"O221": -1.13, "Al76": 2.57, "Pt61": 0.0, "Pt64": 0.18, "Pt65": 0.12}, "their_changes_from_the_clean_stack": {"Al76": 0.05, "Pt61": 0.56, "Pt64": 0.22, "Pt65": 0.16}, "shift_of_the_oxide's_bands_eV_by_distance_from_that_interface": {"4 Å": 0.06, "7 Å": 0.05, "9 Å": 0.07, "12 Å": 0.05, "15 Å": 0.01}}, "r²SCAN": {"oxide_edges_nearest_the_defect_in_the_clean_stack_eV": {"valence": -1.71, "conduction": 2.67}, "those_edges_as_the_layer_of_defects_shifts_them_eV": {"valence": -1.66, "conduction": 2.72}, "peaks_that_it_adds_in_that_gap": "none found", "bader_electrons_gained_by_the_electrode": -1.02, "bader_charges": {"O221": -1.09, "Al76": 2.56, "Pt61": -0.01, "Pt64": 0.18, "Pt65": 0.12}, "their_changes_from_the_clean_stack": {"Al76": 0.05, "Pt61": 0.54, "Pt64": 0.22, "Pt65": 0.16}, "spin_on_the_near_atoms_muB": 0.0, "shift_of_the_oxide's_bands_eV_by_distance_from_that_interface": {"4 Å": 0.05, "7 Å": 0.04, "9 Å": 0.06, "12 Å": 0.04, "15 Å": 0.01}}, "PBEsol": {"oxide_edges_nearest_the_defect_in_the_clean_stack_eV": {"valence": -1.46, "conduction": 2.15}, "those_edges_as_the_layer_of_defects_shifts_them_eV": {"valence": -1.43, "conduction": 2.18}, "peaks_that_it_adds_in_that_gap": "none found", "bader_electrons_gained_by_the_electrode": -0.95, "bader_charges": {"O221": -1.03, "Al76": 2.5, "Pt61": -0.01, "Pt64": 0.17, "Pt65": 0.11}, "their_changes_from_the_clean_stack": {"Al76": 0.06, "Pt61": 0.51, "Pt64": 0.2, "Pt65": 0.15}, "spin_on_the_near_atoms_muB": 0.0, "shift_of_the_oxide's_bands_eV_by_distance_from_that_interface": {"4 Å": 0.03, "7 Å": 0.03, "9 Å": 0.05, "12 Å": 0.03, "15 Å": 0.01}}}, "run_times": ["survey of an interstitial's places with the learned potential PET-MAD (221 atoms): 102 s on 16 vCPUs (AMD EPYC).", "search of the defect's forms with the learned potential PET-MAD (221 atoms): 412 s on 16 vCPUs (AMD EPYC).", "relaxation with r²SCAN, 9 runs (220 to 221 atoms): 62 to 260 s each on 16 vCPUs (AMD EPYC, Intel Xeon).", "single point with r²SCAN, 2 runs (220 to 221 atoms): 890 to 952 s each on 16 vCPUs (AMD EPYC).", "relaxations with a learned potential, and not DFT (221 atoms): 10 s on one shared H100.", "single point with r²SCAN, 2 runs (220 to 221 atoms): 96 to 101 s each on 32 vCPUs (AMD EPYC).", "single point with HSE06, 2 runs (220 atoms): 48 to 254 s each on one H200.", "single point with HSE06 (221 atoms): 46 s on one H100.", "single point with LAK, 3 runs (220 to 221 atoms): 263 to 2,318 s each on 16 vCPUs (AMD EPYC).", "single point with PBEsol, 2 runs (220 to 221 atoms): 313 to 416 s each on 16 vCPUs (AMD EPYC)."]}